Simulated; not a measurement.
{"formula": "BaCoF4", "space_group": "Cmc2_1", "property": "the electronic and static permittivities, Born charges and optical vibrations at Γ", "method": {"name": "the dielectric response, starting from the crystal as relaxed in HSE06+D3", "program": "our DFT code", "as_run": ["Our DFT code calculated the response to a field and the vibrations at Γ by perturbation theory in HSE06+D3, for the relaxed crystal, in its magnetic order and averaged over that order's domains. The force constants come from a coarser k-mesh than usual, on which soft polar vibrations come out too soft."], "in_general": "Perturbation theory gives the electronic permittivity and, except in most magnets, the Born charges. Where it can't take the ground state's functional, another stands in. Harmonic vibrations give the ions' part. Against measurements, r²SCAN's electronic permittivity was typically 5% off (HSE06's 2%), at worst 31% high or 66% low, and the top frequency 3%. Across 120 crystals, r²SCAN's static permittivity was typically 4% off below 20, and 21% above. Our DFT code gives the electrons' response and force constants. A repeat uses VASP. Our own scripts take slopes where runs give only forces or Berry phases, impose symmetry and sum rules, find the modes, and apply Gonze and Lee's formulas."}, "notes": ["Our DFT code calculated the response to a field and the vibrations at Γ by perturbation theory in HSE06+D3, for the relaxed crystal, in its magnetic order and averaged over that order's domains. The force constants come from a coarser k-mesh than usual, on which soft polar vibrations come out too soft."], "caution": "Some of these results are doubtful; see the notes after them.", "structure": {"cell": {"a": 4.167, "b": 14.556, "c": 5.853}, "sites": [["Ba", "4a", 0, 0.1476, 0], ["Co", "4a", 0, 0.4127, 0.0441], ["F", "4a", 0, 0.0785, 0.5542], ["F", "4a", 0, 0.2995, 0.2405], ["F", "4a", 0, 0.3349, 0.766], ["F", "4a", 0, 0.4704, 0.3652]], "relaxed_in": "HSE06+D3", "starting_structure": "a measured one from the Crystallography Open Database"}, "values": {"electronic_permittivity": null, "static_permittivity": null, "refractive_index": null, "birefringence": null, "lowest_optical_vibration_at_Γ_in_cm⁻¹": null, "highest_vibration_at_Γ_without_the_longitudinal_shift_in_cm⁻¹": null, "highest_vibration_at_Γ_with_the_longitudinal_shift_in_cm⁻¹": null}, "notes_on_the_results": {"notes": ["This tool's values are printed only as calculated, and are too unsure to count as results. It has a soft vibration that may be polar, which may need a finer k-mesh than is used for a cell of this size.", "Electronic permittivity ε∞, with the ions held: 2.42 along a, 2.31 along b and 2.39 along c, with a mean of 2.37. Well below the gap and above the vibrations, the mean gives a refractive index of 1.540, and the birefringence is 0.038.", "Born charges in e, as means over directions: Ba +2.66 (principal values +2.32, +2.79 and +2.87), Co +2.20, F1 −1.20 (principal values −1.76, −1.03 and −0.82), F2 −1.24 (principal values −1.43, −1.18 and −1.11), F3 −1.24 (principal values −1.49, −1.24 and −0.98), F4 −1.18 (principal values −1.63, −0.96 and −0.96). For a shift and a field along c they are +2.66, +2.25, −1.00, −1.20, −1.45 and −1.27.", "The static permittivity is too unsure to count as a result. It rests on a soft polar vibration, at about 50 cm⁻¹, which may need a finer k-mesh than this calculation has. As calculated, the static permittivity would be 8.03 along a, 17.3 along b and 8.34 along c, with a mean of 11.2. The polar vibrations' mean frequency, weighted by what each adds and taken over inverse squares, is only roughly 71 cm⁻¹.", "Optical vibrations at Γ, without the longitudinal shift, run from 50 to 489 cm⁻¹, and number 33. The lowest one's kinetic energy is 59% Ba and 33% F, and the highest one's 96% F. With the field that a long polar wave brings, the highest frequency in any direction is 507 cm⁻¹, and that vibration's kinetic energy is 85% F and 15% Co."], "on_the_method": {"caveats": ["This tool's values are printed only as calculated, and are too unsure to count as results. It has a soft vibration that may be polar, which may need a finer k-mesh than is used for a cell of this size.", "The static permittivity is too unsure to count as a result. It rests on a soft polar vibration, at about 50 cm⁻¹, which may need a finer k-mesh than this calculation has."]}}, "run_times": {"this_calculation": ["Our DFT code, HSE06+D3 DFPT Γ-point phonons with their ground state (24 atoms, 12 k-points, spin-polarised): 2.3 h on 32 vCPUs (AMD EPYC).", "Our DFT code, HSE06 single point (24 atoms, 18 k-points, spin-polarised): 2.2 min on 16 vCPUs (AMD EPYC).", "Our DFT code, HSE06 DFPT permittivity and Born charges with their ground state (24 atoms, 18 k-points, spin-polarised): 21 min on 32 vCPUs (AMD EPYC).", "Together these used 86 vCPU-hours."]}}